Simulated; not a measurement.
{"formula": "C14H12N4O3S", "space_group": "P2_1", "property": "spin–orbit splittings at the band edges", "method": {"name": "r²SCAN with spin–orbit coupling", "program": "dft", "known_error": "In our tests on 11 semiconductors with no atom heavier than tellurium, r²SCAN's split-off energies were typically 5% under the measured ones (in Carrier and Wei, arXiv:cond-mat/0403409), while its gaps are usually too narrow, and its spin splittings have had only one test against measurement (Sakano et al., arXiv:1205.3005)."}, "notes": ["The bands, and so the gap, were made self-consistent with spin–orbit coupling, with no atom moved.", "Coordinates of k are in the reciprocal axes of the conventional cell.", "The remaining notes are on the crystal's structure and ground state.", "In a crystal of molecules, the gap in r²SCAN+rVV10 was typically 35 to 45% narrower than by G₀W₀ in our tests."], "structure": {"cell": {"a": 7.581, "b": 10.836, "c": 7.93, "beta": 102.35}, "sites": [["C", "2a", 0.0407, 0, 0.0988], ["C", "2a", 0.0462, 0.1295, 0.1106], ["C", "2a", 0.0775, 0.5702, 0.4888], ["C", "2a", 0.0908, 0.1148, 0.6306], ["C", "2a", 0.1752, 0.9268, 0.1954], ["C", "2a", 0.1947, 0.8953, 0.7107], ["C", "2a", 0.1864, 0.1904, 0.2196], ["C", "2a", 0.2184, 0.0323, 0.7256], ["C", "2a", 0.2449, 0.2868, 0.7517], ["C", "2a", 0.3177, 0.9868, 0.3056], ["C", "2a", 0.3212, 0.117, 0.3166], ["C", "2a", 0.3641, 0.0898, 0.8354], ["C", "2a", 0.3796, 0.2162, 0.8517], ["C", "2a", 0.4422, 0.5352, 0.5137], ["H", "2a", 0.0618, 0.6816, 0.9696], ["H", "2a", 0.0735, 0.457, 0.9871], ["H", "2a", 0.059, 0.4872, 0.561], ["H", "2a", 0.0569, 0.8698, 0.6508], ["H", "2a", 0.2308, 0.8508, 0.8367], ["H", "2a", 0.1364, 0.6442, 0.5756], ["H", "2a", 0.1707, 0.8269, 0.1903], ["H", "2a", 0.1926, 0.2901, 0.2273], ["H", "2a", 0.2516, 0.3865, 0.7613], ["H", "2a", 0.2831, 0.8573, 0.6314], ["H", "2a", 0.494, 0.257, 0.9379], ["H", "2a", 0.4865, 0.7298, 0.512], ["O", "2a", 0.2507, 0.6383, 0.2415], ["O", "2a", 0.4116, 0.5612, 0.9208], ["O", "2a", 0.4475, 0.4202, 0.1189], ["N", "2a", 0.1042, 0.2378, 0.6432], ["N", "2a", 0.4683, 0.9378, 0.4159], ["N", "2a", 0.4771, 0.1455, 0.4343], ["N", "2a", 0.4884, 0.5183, 0.0597], ["S", "2a", 0.2398, 0.529, 0.3532]], "relaxed_in": "r²SCAN+rVV10", "starting_structure": "a measured one from the Crystallography Open Database"}, "values": {"r²SCAN_gap_without_the_coupling_eV": 2.09, "r²SCAN_gap_with_the_coupling_eV": 2.09, "valence_top_at": "zone-boundary point k = (0, 0, 0.5)", "conduction_bottom_at": "Γ", "valence_spin_splitting_meV": 0, "valence_spin_splitting_coefficient_α_eV_Å": "under 0.05", "conduction_spin_splitting_meV": 0, "conduction_spin_splitting_coefficient_α_eV_Å": "under 0.05"}, "ground_state": {"method": "r²SCAN+rVV10", "program": "dft", "energy_above_hull_meV_per_atom": 341, "magnetic_order": "none"}, "notes_on_the_results": {"notes": ["Without the coupling, neither edge is a threefold level that lies clear of the other bands, so no split-off energy is given.", "Spins at the valence edge: the band's two branches lie within 1 meV of each other. Near the zone-boundary point k = (0, 0, 0.5) they have no splitting that is linear in k, or one with a coefficient under 0.05 eV Å.", "Spins at the conduction edge: the band's two branches lie within 1 meV of each other. Near Γ they have no splitting that is linear in k, or one with a coefficient under 0.05 eV Å.", "The remaining notes are on the crystal's structure and ground state.", "Its volume ends 7% smaller than in the measured structure from which it began. The calculation leaves out thermal and zero-point expansion."]}, "run_times": {"this_property": ["r²SCAN single point, 2 runs (68 atoms): 14 s (16 k-points) and 41 s (60 k-points) on 16 vCPUs (Intel Xeon).", "r²SCAN single point with band energies, 3 runs (68 atoms, 16 k-points): from 22 s (bands at 10 k-points) to 89 s (bands at 69 k-points) on 16 vCPUs (Intel Xeon), summing to 2.9 min.", "r²SCAN+SOC single point with band energies (68 atoms, 16 k-points, with a search for the band edges over many further k-points): 3.9 min on 16 vCPUs (Intel Xeon).", "Together these used 2.1 vCPU-hours."]}}